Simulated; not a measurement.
{"formula": "MnCu14Al", "space_group": "Amm2", "property": "relaxed structure and formation energy", "method": {"name": "r²SCAN", "program": "dft", "known_error": "On magnetic metals in our tests, it missed measured formation enthalpies by 0.08 eV per atom and volumes by 2% on average. Its competing phases and elements may have used any of our builds. Put on one zero, their energies agreed within 0.13 meV per atom in nine of ten, but about one magnetic run in fifty ended in another state."}, "notes": ["A learned potential took the relaxation's first steps, and DFT finished it. No distortion of lower symmetry was looked for, except any that an order of spins or orbitals brings, so the crystal may be unstable against one.", "The hull is built from a list of measured and predicted phases of these elements, in the same method. Most of those were relaxed by a learned potential and then loosely by DFT, which in a few left the potential's cell as it was.", "In our tests the cohesive energies of 22 transition metals missed by 0.4 eV per atom on average, and a compound carries its elements' errors in proportion.", "The states at the Fermi level are averaged over about 0.1 eV.", "A label such as Cu1 counts that element's sites, in the structure's order.", "The formation energy is relative to antiferromagnetic δ-Mn (lower in r²SCAN than its usual form), fcc Cu and fcc Al.", "Our list of phases has no other structure of this formula, so none was compared.", "A non-collinear magnetic order, of which none was calculated, may be lower.", "r²SCAN can give a metal moments that are too large, or that the real one lacks, and can choose the wrong order."], "structure": {"cell": {"a": 8.314, "b": 5.179, "c": 8.797}, "sites": [["Mn", "2a", 0, 0, 0], ["Cu", "2b", 0.5, 0, 0.1636], ["Cu", "2b", 0.5, 0, 0.6621], ["Cu", "4c", 0.2495, 0, 0.3319], ["Cu", "4c", 0.2539, 0, 0.8307], ["Cu", "4d", 0, 0.2493, 0.2504], ["Cu", "4e", 0.5, 0.2487, 0.4125], ["Cu", "8f", 0.2542, 0.2496, 0.0823], ["Al", "2a", 0, 0, 0.5033]], "relaxed_in": "r²SCAN", "before_relaxation": {"source": "a calculated one from the Alexandria database", "space_group": "Amm2", "cell": {"a": 8.384, "b": 5.223, "c": 8.935}, "sites": [["Mn", "2a", 0, 0, 0], ["Cu", "2b", 0.5, 0, 0.1665], ["Cu", "2b", 0.5, 0, 0.6648], ["Cu", "4c", 0.2492, 0, 0.3342], ["Cu", "4c", 0.2533, 0, 0.8331], ["Cu", "4d", 0, 0.2496, 0.2508], ["Cu", "4e", 0.5, 0.2486, 0.4153], ["Cu", "8f", 0.253, 0.2488, 0.0841], ["Al", "2a", 0, 0, 0.504]]}}, "values": {"formation_energy_eV_per_atom": -0.028, "energy_above_hull_meV_per_atom": 35, "cohesive_energy_eV_per_atom": 3.86, "band_gap_eV": 0.0, "states_at_fermi_level_per_eV_per_atom": 0.37, "unenhanced_sommerfeld_coefficient_mJ_per_K2_per_mol_of_atoms": 0.88, "density_g_per_cm3": 8.52, "volume_Å3_per_atom": 11.84, "magnetic_order": "antiferromagnetic", "kind_of_order_is_decided_in_this_method": true, "net_moment_μB_per_formula_unit": 0.0, "dimensions_of_bonding": 3, "is_polar": true, "nearest_neighbours_Å": {"Cu–Cu": 2.52, "Cu–Al": 2.53, "Mn–Cu": 2.55}, "neighbours": {"Mn": "10 Cu (4 at 2.55 and 6 at 2.58 Å) and 2 Al at 2.59 Å [anticuboctahedron]", "Cu1, Cu2 and Cu6": "12 Cu at 2.52 to 2.60 Å [anticuboctahedron]", "Cu3": "11 Cu (7 at 2.55, 2 at 2.56 and 2 at 2.59 Å) and 1 Al at 2.56 Å [cuboctahedron]", "Cu4": "11 Cu at 2.53 to 2.59 Å and 1 Mn at 2.58 Å [cuboctahedron]", "Cu5": "2 Al at 2.53 and 2.57 Å, 8 Cu (2 at 2.55, 5 at 2.58 and 1 at 2.60 Å) and 2 Mn at 2.55 Å [anticuboctahedron]", "Cu7": "10 Cu at 2.52 to 2.59 Å, 1 Al at 2.58 Å and 1 Mn at 2.58 Å [cuboctahedron]", "Al": "10 Cu at 2.53 to 2.58 Å and 2 Mn at 2.59 Å [anticuboctahedron]"}, "lowest_mixture_of_other_formulas": [{"formula": "Cu", "share_of_atoms": 0.625}, {"formula": "Cu5Al", "space_group": "P-62m", "share_of_atoms": 0.188, "formation_energy_eV_per_atom": -0.137, "structure_is_from": "Alexandria"}, {"formula": "Mn2Cu3Al", "space_group": "R-3m", "share_of_atoms": 0.188, "formation_energy_eV_per_atom": -0.197, "structure_is_from": "the Materials Project"}], "energy_above_that_mixture_meV_per_atom": 35}, "run_times": {"relaxation_and_ground_state": ["The learned potential PET-OMat, first guess at the structure, which DFT may not use (16 atoms): 11 s on 4 vCPUs (AMD EPYC).", "r²SCAN single point (16 atoms, 48 k-points, spin-polarised): 27 s on 4 vCPUs (AMD EPYC).", "r²SCAN single point, 8 runs (spin-polarised): from 22 s (16 atoms, 256 k-points, light settings) to 2.9 min (16 atoms, 1,152 k-points) on 16 vCPUs, summing to 12 min.", "r²SCAN relaxation (16 atoms, 216 k-points, spin-polarised, 5 steps): 24 s on 16 vCPUs (AMD EPYC).", "r²SCAN single point with band energies (32 atoms, 432 k-points, bands at 116 k-points, spin-polarised): 3.1 min on 16 vCPUs (AMD EPYC).", "Together these used 4.1 vCPU-hours."]}}